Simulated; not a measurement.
{"formula": "LuZnSn2", "space_group": "P4/nmm", "property": "relaxed structure and formation energy", "method": {"name": "r²SCAN", "program": "dft", "known_error": "On alloys and other crystals with few anions or none in our tests, it missed measured formation enthalpies by 0.05 eV per atom and volumes by 1.5% on average. Its competing phases and elements may have used one too. Put on one zero, their energies agreed within 0.13 meV per atom in nine of ten, but about one magnetic run in fifty ended in another state."}, "notes": ["A learned potential took the relaxation's first steps, and DFT finished it. No distortion of lower symmetry was looked for, except any that an order of spins or orbitals brings, so the crystal may be unstable against one.", "The values with spin–orbit coupling rest on a further run, with no atom moved. All the others leave it out.", "The hull is built from a list of measured and predicted phases of these elements, in the same method. Most of those were relaxed by a learned potential and then loosely by DFT, which in a few left the potential's cell as it was.", "The states at the Fermi level are averaged over about 0.1 eV.", "A label such as Sn1 counts that element's sites, in the structure's order.", "Our list of phases has no other structure of this formula, so none was compared.", "r²SCAN puts grey tin, the reference for Sn, about 0.1 eV per atom too far below white tin, the metal (against the real difference in Mehl et al., arXiv:2010.07168). So a metal's formation energy can be about 0.1 eV too high for each Sn atom, as our fit to measured intermetallics also finds, with a wide scatter. That changes its energy above the hull only where elemental Sn is a competing phase."], "structure": {"origin_choice": 2, "cell": {"a": 4.287, "c": 9.691}, "sites": [["Lu", "2c", 0.25, 0.25, 0.25], ["Zn", "2a", 0.75, 0.25, 0], ["Sn", "2b", 0.75, 0.25, 0.5], ["Sn", "2c", 0.25, 0.25, 0.8156]], "relaxed_in": "r²SCAN", "before_relaxation": {"source": "a calculated one from the Materials Project", "space_group": "P4/nmm", "origin_choice": 2, "cell": {"a": 4.328, "c": 9.745}, "sites": [["Lu", "2c", 0.25, 0.25, 0.2508], ["Zn", "2a", 0.75, 0.25, 0], ["Sn", "2b", 0.75, 0.25, 0.5], ["Sn", "2c", 0.25, 0.25, 0.81]]}}, "values": {"formation_energy_eV_per_atom": -0.376, "energy_above_hull_meV_per_atom": 33, "cohesive_energy_eV_per_atom": 3.46, "band_gap_eV": 0.0, "states_at_fermi_level_per_eV_per_atom": 0.39, "unenhanced_sommerfeld_coefficient_mJ_per_K2_per_mol_of_atoms": 0.92, "density_g_per_cm3": 8.91, "volume_Å3_per_atom": 22.26, "magnetic_order": "none", "formation_energy_with_spin_orbit_eV_per_atom": -0.376, "band_gap_with_spin_orbit_eV": 0.0, "states_at_fermi_level_with_spin_orbit_per_eV_per_atom": 0.38, "dimensions_of_bonding": 3, "is_polar": false, "nearest_neighbours_Å": {"Zn–Sn": 2.79, "Sn–Sn": 3.03, "Lu–Sn": 3.1}, "neighbours": {"Lu": "8 Sn (4 at 3.10 and 4 at 3.23 Å) and 4 Zn at 3.23 Å [distorted cuboctahedron]", "Zn": "4 Sn at 2.79 Å, 4 Zn at 3.03 Å and 4 Lu at 3.23 Å", "Sn1": "4 Sn at 3.03 Å and 4 Lu at 3.23 Å", "Sn2": "4 Zn at 2.79 Å and 4 Lu at 3.10 Å"}, "lowest_mixture_of_other_formulas": [{"formula": "LuZnSn", "space_group": "P6_3/mmc", "share_of_atoms": 0.75, "formation_energy_eV_per_atom": -0.546, "structure_is_from": "the Materials Project"}, {"formula": "Sn", "share_of_atoms": 0.25}], "energy_above_that_mixture_meV_per_atom": 33}, "notes_on_the_results": {"notes": ["The formation energy is relative to hcp Lu (ferromagnetic in r²SCAN, unlike the real metal; the moments lower it by about 25 meV per atom), hcp Zn and grey Sn.", "The relaxed crystal is itself among the listed phases, one from the Materials Project, and the Materials Project or the COD lists a sample in its space group.", "No lower state came from starting with parallel spins."]}, "run_times": {"relaxation_and_ground_state": ["r²SCAN single point, 5 runs (8 atoms): from 11 s (192 k-points, light settings) to 19 s (486 k-points) on 4 vCPUs (AMD EPYC), summing to 79 s.", "r²SCAN relaxation (8 atoms, 216 k-points, 5 steps): 25 s on 4 vCPUs (AMD EPYC).", "r²SCAN relaxation (8 atoms, 486 k-points, 4 steps): 14 s on 16 vCPUs (AMD EPYC).", "r²SCAN single point with band energies (8 atoms, 256 k-points, bands at 126 k-points): 28 s on 4 vCPUs (AMD EPYC).", "r²SCAN single point with density of states (8 atoms, 147 k-points, 1,176-point k-mesh for the density of states): 22 s on 4 vCPUs (AMD EPYC).", "r²SCAN+SOC single point with density of states (8 atoms, 147 k-points, 1,176-point k-mesh for the density of states): 25 s on 16 vCPUs (AMD EPYC).", "Together these used 21 vCPU-minutes."]}}